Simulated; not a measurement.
{"formula": "Ca6N3Se", "space_group": "P2_1/m", "property": "Bader charges", "method": {"name": "r²SCAN, with Bader's analysis of the density", "program": "our DFT code", "known_error": "In our tests on over 100 crystals, our DFT code's and VASP's mean charges of an element differed by 0.01 e in the median, and by about 0.3 e at most, in perchlorates, where our DFT code's match a calculation with all the electrons."}, "notes": ["Sites are numbered by element in the order of the structure's list, and are given only where an element's atoms differ by 0.05 e or more.", "A Bader charge is not an oxidation state: in a salt it's usually smaller, and in an alloy it also counts how the atoms share the space.", "Our own script averages the atoms' charges, and gives any maximum of the density on a bond between two like atoms of a non-metal or metalloid to those atoms.", "The remaining notes are on the crystal's structure and ground state.", "r²SCAN can choose the wrong magnetic order, or give one to a crystal that really has none."], "caution": "The crystal's structure or ground state is in some doubt; see the notes after the results.", "values": {"mean_charges_e": {"Ca": 1.36, "N": -2.06, "Se": -1.55}, "charges_of_unlike_sites_e": {"Ca1": 1.34, "Ca2": 1.4, "Ca3": 1.24, "Ca4": 1.39, "Ca5": 1.41, "Ca6": 1.37}, "mean_basin_volumes_Å3": {"Ca": 14.7, "N": 22.5, "Se": 39.0}, "electrons_outside_the_atoms_per_formula_unit": 0.41}, "structure": {"cell": {"a": 9.907, "b": 3.671, "c": 11.342, "beta": 102.24}, "sites": [["Ca", "2e", 0.0086, 0.25, 0.1163], ["Ca", "2e", 0.1845, 0.25, 0.7557], ["Ca", "2e", 0.2982, 0.25, 0.3074], ["Ca", "2e", 0.423, 0.25, 0.5862], ["Ca", "2e", 0.6875, 0.25, 0.9753], ["Ca", "2e", 0.9, 0.25, 0.5548], ["N", "2e", 0.1528, 0.25, 0.9555], ["N", "2e", 0.6526, 0.25, 0.555], ["N", "2e", 0.9645, 0.25, 0.3455], ["Se", "2e", 0.5444, 0.25, 0.1925]], "relaxed_in": "r²SCAN", "starting_structure": "a calculated one from the Alexandria database"}, "ground_state": {"method": "r²SCAN", "program": "our DFT code", "energy_above_hull_meV_per_atom": 92, "magnetic_order": "ferromagnetic", "kind_of_order_is_decided_in_this_method": false}, "notes_on_the_results": {"notes": ["The density has maxima away from the nuclei, whose 0.41 electrons per formula unit belong to no atom.", "The basins leave out 3% of the cell, where the density is under 0.001 electrons per bohr³ or belongs to no atom.", "The remaining notes are on the crystal's structure and ground state.", "The magnetic order is undecided, since a rougher run with opposed spins, which are slight within the atomic spheres, ended near or below parallel spins and wasn't followed up.", "In r²SCAN, a gap as narrow as this crystal's is often half the real one, or less."]}, "run_times": {"this_property": ["Our DFT code, r²SCAN single point with Bader charges (20 atoms, 100 k-points, spin-polarised): 53 s on 16 vCPUs (Intel Xeon)."]}}